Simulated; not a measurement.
{"formula": "GaCrMoO6", "space_group": "P4_2nm", "property": "band gap and magnetic moments under pressure", "method": {"name": "r²SCAN+U (U = 1 eV on Cr and 2.7 eV on Mo), from cells of slightly less and more volume with the shape and atoms relaxed, at 0 K", "program": "dft", "known_error": "In our tests of r²SCAN on nine mostly stiff crystals without moments, the gap's dE/d ln V was on average 1.0 eV from the measured one and its dE/dP 7 meV per GPa, though a soft crystal's error per GPa can be many times that, and those tests say nothing of a magnet's slopes."}, "notes": ["The remaining notes are on the crystal's structure and ground state.", "In our tests on oxides, the gap in r²SCAN with a U missed measured ones by 0.5 eV on average, and was about as often too wide as too narrow.", "r²SCAN+U can choose the wrong magnetic order, or give one to a crystal that really has none."], "values": {"gap_slope_with_pressure_meV_per_GPa": -9.2, "gap_slope_with_log_volume_eV": 2.03, "least_direct_gap_slope_with_log_volume_eV": 2.03, "log_moment_slope_with_log_volume": 0.24, "hydrostatic_bulk_modulus_GPa": 221}, "structure": {"cell": {"a": 4.579, "c": 8.869}, "sites": [["Ga", "2a", 0, 0, 0], ["Cr", "2a", 0, 0, 0.3293], ["Mo", "2a", 0, 0, 0.6635], ["O", "4c", 0.1948, 0.1948, 0.8256], ["O", "4c", 0.1956, 0.1956, 0.5043], ["O", "4c", 0.2001, 0.2001, 0.1641]], "relaxed_in": "r²SCAN+U (U = 1 eV on Cr and 2.7 eV on Mo)", "starting_structure": "a calculated one from the Alexandria database"}, "ground_state": {"method": "r²SCAN+U", "program": "dft", "energy_above_hull_meV_per_atom": 45, "band_gap_eV": 1.38, "magnetic_order": "antiferromagnetic"}, "notes_on_the_results": {"notes": ["With 2% less and more volume (steps of 0.02 in ln V), and the shape and atoms relaxed, in the same magnetic order, the pressure changes by +4.65 and −4.20 GPa, which is a bulk modulus of 221 GPa. Each 1% of volume changes a by 0.38% and c by 0.24%.", "The r²SCAN+U gap changes by −43 meV when squeezed and by +39 meV when stretched, so dE/d ln V is 2.03 eV and dE/dP is −9.2 meV per GPa.", "The gap stays direct, so the least direct gap has nearly the same slope.", "The integral of the spin density's size, which is 0.35 μB per atom, changes by −0.47% when squeezed and by +0.48% when stretched, so d ln m/d ln V is 0.24."]}, "run_times": {"this_property": ["r²SCAN+U relaxation in a fixed cell, 5 runs (36 atoms, 147 k-points, spin-polarised): from 43 s (2 steps) to 80 s (5 steps) on 16 vCPUs (AMD EPYC), summing to 5.0 min.", "r²SCAN+U single point with band energies, 3 runs (36 atoms, 147 k-points, bands at 31 k-points, spin-polarised): 39 to 56 s each on 16 vCPUs (AMD EPYC), summing to 2.3 min.", "Together these used 2.0 vCPU-hours."]}}